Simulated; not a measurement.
{"property": "adsorption energy", "adsorbate": "SiMe3F", "adsorbate_name": "fluorotrimethylsilane", "adsorbate_formula": "C3H9FSi", "surface": "bare W(110)", "series": ["Adsorption of trimethylsilyl compounds, Me3SiX, on bare W(110), changing the group X", "Adsorption of SiMe3F on the close-packed faces of bare metals, changing the metal", "Adsorption of SiMe3F on the metals, nitrides and oxides that meet in selective deposition, changing the surface"], "definition": "The energy of the slab with one adsorbate, less those of the relaxed clean slab and the free adsorbate, so that a negative one means binding. It has no zero-point, thermal or spin–orbit term.", "method": "Plane-wave PAW DFT, with a dipole correction and Gaussian smearing of 0.2 eV, extrapolated to none. r²SCAN+rVV10 relaxed the slabs at a cutoff of 570 eV with a Γ-centred 3×3 mesh. rev-vdW-DF2 and vdW-DF2 each relaxed the lowest structure and its references again, with no search of its own (so a looser form may be lower in it) and with the slab scaled to its own lattice, at 510 eV (570 for vdW-DF2). The free adsorbate is in a box, at Γ with 0.01 eV of smearing, relaxed from a conformer that the learned potential OrbMol chose. The DFT code's cutoffs are the middle of a smooth edge, and its single points have its search for lower electronic states. The slab's runs have no spin.", "slab": "The slab was cut from the bulk crystal, with 4 atomic layers. The lowest 2 are held at the bulk's places. Its cell has 64 W, and one adsorbate on one side, which is 0.88 per nm².", "search": "The learned potential PET-MAD with D3 and another learned potential proposed poses from 240 starts and 48 further moves. DFT took a few steps in 10 trials, and went on to relax 5. The search was for the whole molecule, and didn't look for its reactions, whose products may lie much lower. Starts were put in contact, so a barrier may lie between the gas and a structure here.", "known_errors": "Against 16 measured energies of NH₃ and small organic molecules on Cu, Ag, Au and Pt, r²SCAN+rVV10 failed our check. It missed them by 0.22 eV on average (31% of their mean), always binding too strongly, and changes between like cases by 0.22 eV (42%). The other methods' errors in the energies were 11% in rev-vdW-DF2, 34% in vdW-DF2 and 55% in RPBE (4 cases). None of those adsorbates had F or Si. Against the RPA on its own structures, on Cu, Ru, Mo and TiN, r²SCAN+rVV10 bound molecules more strongly by 0.42 eV on average (44%, in 38 cases), and atoms and radicals by 0.45 eV (12%, in 17). rev-vdW-DF2 did so by 21% and 13%. In 70 random cases, two searches that were at least as thorough as this one differed by over 0.05 eV in five (by up to 1.2 eV, or about 50%), and in a sixth only one of them found a minimum with the molecule whole. So a lower structure is missed in a few per cent or more. In 25 cases, 1.3 to 2 times the area moved the energy by 0.02 eV on average (1%), and 0.19 at most. On ten metallic faces two more held layers moved CO's and O's energies by 0.06 eV on average (2%), and by 0.13 at most.", "adsorption_energy_eV": {"r²SCAN+rVV10": -0.7, "rev-vdW-DF2": -0.54, "vdW-DF2": -0.45}, "agreement": "The 3 functionals agree on the sign. They span 0.25 eV, or 36% of r²SCAN+rVV10's value.", "log10_of_the_desorption_rate_per_s": {"about": "Only an estimate, which takes the binding energy for the barrier. Its prefactor of 1e16 per second is assumed, and could be off by two or three powers of ten. Each 0.1 eV of error in the energy is about another, and r²SCAN+rVV10 mostly binds too strongly, so the true rate is probably higher, and may lie outside the range. A reaction may come first.", "150 °C": {"r²SCAN+rVV10": 8, "range_over_the_functionals": [8, 11]}, "300 °C": {"r²SCAN+rVV10": 10, "range_over_the_functionals": [10, 12]}}, "in_r²SCAN+rVV10": {"geometry": {"about": "A bond here is a distance within 0.4 Å of the sum of two covalent radii, or 0.3 Å with H.", "binding": "Its F is bonded to 1 W of the surface.", "bonds_to_the_surface": {"adsorbate F (which had bonds to 1 Si) to surface W": {"ang": [2.31], "bond_index_ICOBI": [0.16]}}, "height_of_its_lowest_F_over_the_outermost_W_ang": 2.38, "its_most_changed_bonds_free_and_adsorbed_ang": {"Si–F": [[1.61, 1.66]]}, "largest_move_in_the_slab_but_for_H_ang": {"W": 0.07}, "shortest_distance_to_its_periodic_images_ang": 6.65}, "parts_of_the_energy_eV": {"straining_the_slab": 0.05, "straining_the_adsorbate": 0.06, "joining_the_two_in_those_shapes": -0.81}, "rVV10's_term_within_the_whole_eV": -0.4, "bader_charges_e": {"net_on_the_adsorbate's_atoms": -0.06, "at_its_closest_bonds_before_and_after": {"adsorbate F (which had bonds to 1 Si)": [-0.88, -0.9], "surface W": [-0.06, 0.17]}}, "dipole_of_the_free_adsorbate_debye": 1.78, "work_function_clean_and_covered_eV": [4.99, 3.92], "d_band_centre_of_the_clean_site_from_the_fermi_level_eV": {"W": 0.0}, "other_relaxed_structures": [{"binding": "Its H is near enough to the surface's W for a long or partial bond.", "closest_bonds": ["adsorbate H (which had bonds to 1 C) to surface W, 2.25 Å"], "energy_from_the_same_zero_eV": -0.46}], "structure": {"about": "In Å, from the slab's nearest atom, with z along the outward normal.", "cell_ang": [[10.951, 0.0, 0.0], [-3.65, 10.325, 0.0], [0.0, 0.0, 28.0]], "adsorbate": ["Si 0.66 -0.49 3.70", "C 0.56 -2.33 3.67", "H -0.47 -2.68 3.51", "H 0.91 -2.75 4.63", "H 1.19 -2.76 2.89", "C 2.39 0.15 3.68", "H 2.98 -0.32 2.88", "H 2.43 1.23 3.53", "H 2.89 -0.08 4.63", "C -0.38 0.28 5.03", "H -0.37 1.37 4.96", "H -0.02 0.00 6.02", "H -1.42 -0.05 4.95", "F -0.06 0.04 2.30"], "nearest_atoms_of_the_slab": ["W 0.00 0.00 0.00", "W 0.91 -2.60 -0.09", "W 2.75 0.01 -0.09", "W -0.91 2.60 -0.09", "W -2.75 -0.01 -0.09", "W 3.65 -2.58 -0.07", "W -1.84 -2.59 -0.08", "W 1.83 -5.16 -0.07", "W 5.48 0.00 -0.07", "W 1.83 2.60 -0.08"]}}, "as_the_other_functionals_relaxed_it": {"rev-vdW-DF2": {"lattice_longer_by_percent": 0.3, "bond_from_its_F_to_W_ang": 2.35}, "vdW-DF2": {"lattice_longer_by_percent": 2.7, "bond_from_its_F_to_W_ang": 2.49}}, "orbital_levels_from_the_vacuum_eV": {"about": "An empty level within 1.2 eV of the vacuum is left out.", "r²SCAN+rVV10": {"free_adsorbate": {"highest_filled": -7.49}}}, "runs_below": "They are those on the slab with its adsorbate, and any that ran out of memory. The references' had like inputs, and are left out with their warnings. The first steps were stopped after six on purpose, which the DFT code can call a failure.", "run_times": ["relaxations with a learned potential, and not DFT (78 atoms): 24 s on one shared H100.", "search for poses with the learned potential PET-MAD-S 1.6.0 and D3 (78 atoms): 612 s on 16 vCPUs (AMD EPYC).", "r²SCAN+rVV10 first steps from several poses in the DFT code, 3 runs (78 atoms): 688 to 1,573 s each on 8 vCPUs (AMD EPYC).", "r²SCAN+rVV10 relaxation, 5 runs (78 atoms): 181 to 2,617 s each on 8 vCPUs (AMD EPYC).", "run in the DFT code that needed more memory, 2 runs: 329 to 589 s each on 8 vCPUs (AMD EPYC).", "r²SCAN+rVV10 single point (78 atoms): 434 s on 16 vCPUs (AMD EPYC).", "r²SCAN+rVV10 single point, 4 runs (78 atoms): 322 to 550 s each on 8 vCPUs (AMD EPYC).", "rev-vdW-DF2 relaxation (78 atoms): 478 s on 8 vCPUs (AMD EPYC).", "rev-vdW-DF2 single point (78 atoms): 182 s on 8 vCPUs (AMD EPYC).", "vdW-DF2 relaxation (78 atoms): 1,177 s on 8 vCPUs (AMD EPYC).", "vdW-DF2 single point (78 atoms): 84 s on 16 vCPUs (AMD EPYC)."]}